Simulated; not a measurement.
{"guest": "Ta", "face": "NbSi₂(10-12)", "about": "Ta in place of Nb, from the face inwards. That bears on whether it gathers at the face of a growing film of NbSi2, or is buried in it. The face was cut from the crystal with a = 4.81, c = 6.61 Å, with Si outermost.", "method": "Plane-wave PAW DFT in VASP 6.6.1, with its usual datasets at 450 eV. rev-vdW-DF2 made the structures, from the proposals of the learned potential PET-MAD. RPBE, BEEF-vdW and r²SCAN+rVV10 are single points on those, with all lengths scaled to each one's own lattice. The face is an ideal one, in a small cell with no other defect, and energies are electronic unless they say otherwise. The slab is Nb24Si52, 10.2 Å thick with its lowest 24 atoms held, in a cell of 1.02 nm² by 23.9 Å. Its k-mesh is 2×2 shifted for structures and 4×3 shifted for energies, which are extrapolated from a Gaussian smearing of 0.2 eV, and have a dipole correction. The slab's runs have no spin, and each state was tested for a magnet from one start in rev-vdW-DF2. As the clean slab relaxed, an atom moved by 0.39 Å from the ideal cut. Against rev-vdW-DF2's, lengths are +0.5% in RPBE, +0.0% in BEEF-vdW, -0.4% in r²SCAN+rVV10. The guest is counted from solid Ta, and the atom that it replaces from solid Nb, which needn't be in equilibrium with this compound.", "search": "One Nb atom was replaced in each of 4 of its planes. At each site, PET-MAD relaxed 32 starts up to 1.5 Å off the site, and DFT the lowest one or two that stayed within 2.4 Å of it and left the other atoms on theirs. Any structure in which whole planes of the film had slid was set aside, even if lower, since these values are for the unfaulted film. The guest may be lower between the atoms, on top of the face, or where a neighbour has filled the site, none of which is sought here, and nor is any barrier.", "known_errors": ["Our check against measurements, mostly quoted ones, had only lone atoms in pure metals, with no halogen and only two on a lattice site. It added the interstitials' zero-point energies. For the deepest H's energy against the enthalpy of solution in the bulk, in 14 cases (H), rev-vdW-DF2 was off by a mean 0.11 eV (24% of their mean size), and by 21% in the changes between them, which met our mark. The first figure is 42% in RPBE, 52% in BEEF-vdW and 23% in r²SCAN+rVV10. For the face's state against the deepest, beside the enthalpy of segregation, in 15 cases (C, S, Si and H), rev-vdW-DF2 was off by a mean 0.29 eV (23% of their mean size), and by 56% in the changes between them, which missed our mark. The first figure is 25% in RPBE, 25% in BEEF-vdW and 30% in r²SCAN+rVV10. Those on a lattice site were off by 0.70 eV (50%) and 0.75 eV (79%), against measurements that we had marked beforehand as weak.", "In random samples, the differences between a case's states and tops moved by a mean 0.01 eV (1% of their mean size) and at most 0.10 eV, in 174 cases, with two more k-points each way in rev-vdW-DF2. Lone atoms' formation energies then moved by a mean 0.01 eV (1% of their mean size) and at most 0.14 eV, in 171 cases. The Bader charges' grid wasn't tested.", "Our DFT code, a second code with its own datasets, differed on the energies between states and tops by a mean 0.02 eV (1% of their mean size) and at most 0.14 eV, in 122 cases, and in r²SCAN+rVV10 by a mean 0.02 eV (1% of their mean size) and at most 0.15 eV, in 122 cases. It didn't repeat the formation energies.", "On lattice sites, a larger slab moved those differences in rev-vdW-DF2 by a mean 0.11 eV (13% of their mean size) and at most 0.53 eV, in 18 cases, and the formation energies by a mean 0.09 eV (5% of their mean size) and at most 0.59 eV, in 20 cases.", "Between the atoms, a larger slab moved those differences in rev-vdW-DF2 by a mean 0.08 eV (4% of their mean size) and at most 0.37 eV, in 9 cases, and the formation energies by a mean 0.05 eV (4% of their mean size) and at most 0.20 eV, in 9 cases.", "With three times the starts, on the same potential, 1 of 119 states and 1 of 15 tops were new or over 0.05 eV lower."], "sites": [{"site_under_the_outermost_atoms_Å": 0.7, "the_guest_lies": "in the site", "formation_energy_eV": {"rev-vdW-DF2": 0.27, "RPBE": 0.27, "BEEF-vdW": 0.27, "r²SCAN+rVV10": 0.28, "range": "0.01 eV, 4% of their mean size", "signs": "agree"}, "energy_over_that_at_4.1_Å_eV": {"rev-vdW-DF2": 0.05, "RPBE": 0.05, "BEEF-vdW": 0.07, "r²SCAN+rVV10": 0.07, "range": "0.02 eV, of values near zero", "signs": "agree"}, "in_rev-vdW-DF2": {"move_off_the_site_Å": 0.02, "height_over_the_clean_face's_outermost_atoms_Å": -0.76, "nearest_neighbours_Å": {"Si": [2.55, 2.57, 2.57, 2.64, 2.69, 2.73, 2.73, 2.76], "Nb": [3.2, 3.21]}, "bader_charge_e": 0.79, "largest_move_of_a_film_atom_Å": 0.04, "it_and_its_neighbours_Å": "Ta 0.00 0.00 -0.76; Si 0.26 2.43 -0.02; Si -1.22 -0.75 -2.90; Si 1.20 -1.97 -1.91; Si 2.36 -0.91 0.01; Si -2.42 -0.89 0.01; Si -0.07 2.16 -2.43; Si 2.39 1.17 -1.39; Si -2.42 1.18 -1.38; Nb 1.21 0.30 -3.72; Nb -1.20 -2.95 -1.18"}}, {"site_under_the_outermost_atoms_Å": 1.2, "the_guest_lies": "in the site", "formation_energy_eV": {"rev-vdW-DF2": 0.25, "RPBE": 0.25, "BEEF-vdW": 0.25, "r²SCAN+rVV10": 0.26, "range": "0.01 eV, 4% of their mean size", "signs": "agree"}, "energy_over_that_at_4.1_Å_eV": {"rev-vdW-DF2": 0.03, "RPBE": 0.03, "BEEF-vdW": 0.04, "r²SCAN+rVV10": 0.04, "range": "0.01 eV, of values near zero", "signs": "too near zero to tell"}, "in_rev-vdW-DF2": {"move_off_the_site_Å": 0.02, "height_over_the_clean_face's_outermost_atoms_Å": -1.2, "nearest_neighbours_Å": {"Si": [2.58, 2.59, 2.66, 2.68, 2.69, 2.7, 2.76, 2.79], "Nb": [3.18, 3.21, 3.29]}, "bader_charge_e": 0.81, "largest_move_of_a_film_atom_Å": 0.02, "it_and_its_neighbours_Å": "Ta 0.00 0.00 -1.20; Si 1.27 -0.88 -3.26; Si -1.23 -1.96 -2.35; Si -1.23 2.03 0.00; Si -2.34 -1.03 -0.38; Si 2.40 0.99 -1.90; Si -2.41 0.99 -1.90; Si 2.44 -1.01 -0.38; Si -0.01 2.21 -2.90; Nb -1.19 0.23 -4.14; Nb 1.20 2.95 -0.75; Nb 1.17 -3.05 -1.55"}}, {"site_under_the_outermost_atoms_Å": 3.3, "the_guest_lies": "in the site", "formation_energy_eV": {"rev-vdW-DF2": 0.21, "RPBE": 0.21, "BEEF-vdW": 0.2, "r²SCAN+rVV10": 0.21, "range": "0.01 eV, 5% of their mean size", "signs": "agree"}, "energy_over_that_at_4.1_Å_eV": {"rev-vdW-DF2": -0.01, "RPBE": -0.01, "BEEF-vdW": -0.01, "r²SCAN+rVV10": -0.01, "range": "0.00 eV, of values near zero", "signs": "too near zero to tell"}, "in_rev-vdW-DF2": {"move_off_the_site_Å": 0.0, "height_over_the_clean_face's_outermost_atoms_Å": -3.28, "nearest_neighbours_Å": {"Si": [2.61, 2.62, 2.63, 2.66, 2.73, 2.73, 2.74, 2.82, 2.83, 2.85], "Nb": [3.21, 3.24, 3.24, 3.25]}, "bader_charge_e": 0.82, "largest_move_of_a_film_atom_Å": 0.02, "it_and_its_neighbours_Å": "Ta 0.00 0.00 -3.28; Si -1.19 -0.77 -5.48; Si 1.21 -1.95 -4.54; Si 0.00 2.45 -2.34; Si 0.03 0.37 -0.65; Si -2.33 1.13 -4.13; Si -0.04 2.15 -4.97; Si 2.35 -1.11 -2.42; Si 0.00 -2.09 -1.38; Si -2.46 -1.11 -2.42; Si 2.48 1.13 -4.14; Nb -1.17 -2.95 -3.72; Nb 1.22 0.26 -6.28; Nb 2.39 1.35 -1.56; Nb -2.40 1.35 -1.56"}}, {"site_under_the_outermost_atoms_Å": 4.1, "the_guest_lies": "in the site", "formation_energy_eV": {"rev-vdW-DF2": 0.22, "RPBE": 0.22, "BEEF-vdW": 0.21, "r²SCAN+rVV10": 0.22, "range": "0.01 eV, 5% of their mean size", "signs": "agree"}, "in_rev-vdW-DF2": {"move_off_the_site_Å": 0.0, "height_over_the_clean_face's_outermost_atoms_Å": -4.14, "nearest_neighbours_Å": {"Si": [2.62, 2.63, 2.64, 2.66, 2.74, 2.74, 2.74, 2.83, 2.83, 2.84], "Nb": [3.19, 3.25, 3.27, 3.28]}, "bader_charge_e": 0.82, "largest_move_of_a_film_atom_Å": 0.01, "it_and_its_neighbours_Å": "Ta 0.00 0.00 -4.14; Si 1.19 1.98 -2.89; Si -0.07 -2.49 -4.97; Si 0.04 -0.27 -6.76; Si -1.21 0.76 -1.90; Si 2.35 1.11 -4.99; Si -2.35 -1.11 -3.25; Si 0.04 2.13 -5.87; Si -2.46 1.11 -5.00; Si -0.03 -2.19 -2.35; Si 2.46 -1.11 -3.25; Nb 1.19 -0.24 -1.19; Nb 2.39 -1.38 -5.85; Nb -2.41 -1.38 -5.86; Nb -1.20 3.02 -3.72"}}], "run_times": ["rev-vdW-DF2 single points on a crystal at several volumes in VASP, 3 runs (1 to 9 atoms): 382 to 774 s each on 16 vCPUs (AMD EPYC).", "RPBE single points on a crystal at several volumes in VASP, 3 runs (1 to 9 atoms): 25 to 153 s each on 16 vCPUs (AMD EPYC, Intel Xeon).", "BEEF-vdW single points on a crystal at several volumes in VASP, 3 runs (1 to 9 atoms): 380 to 795 s each on 16 vCPUs (AMD EPYC).", "r²SCAN+rVV10 single points on a crystal at several volumes in VASP, 3 runs (1 to 9 atoms): 96 to 637 s each on 16 vCPUs (AMD EPYC).", "a search with the learned potential PET-MAD, 5 runs (76 atoms): 54 to 78 s each on 16 vCPUs (AMD EPYC, Intel Xeon).", "rev-vdW-DF2 relaxation of a slab in VASP, with the learned potential PET-MAD choosing the steps, 8 runs (76 atoms): 749 to 1,667 s each on 16 vCPUs (AMD EPYC, Intel Xeon).", "rev-vdW-DF2 single point on a slab in VASP, with Bader's charges by critic2, 5 runs (76 atoms): 499 to 898 s each on 16 vCPUs (AMD EPYC).", "RPBE, BEEF-vdW and r²SCAN+rVV10 single points on a slab in VASP, 5 runs (76 atoms): 3,214 to 5,394 s each on 16 vCPUs (AMD EPYC, Intel Xeon).", "rev-vdW-DF2 test for spin in VASP, 5 runs (76 atoms): 742 to 1,165 s each on 16 vCPUs (AMD EPYC)."]}